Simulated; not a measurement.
{"formula": "SnSb3Te6", "space_group": "Cm", "property": "Mössbauer parameters", "of": {"nucleus": "121Sb"}, "method": {"name": "r²SCAN+rVV10", "program": "dft", "known_error": "In our tests its isomer shifts missed 16 measured ones by 0.5 mm/s on average, and its quadrupole couplings missed 83 measured ones of various elements, three of them Sb's, by 10% in the median."}, "notes": ["The parameters are for atoms at rest. Velocities are for the γ ray of 37.13 keV. The coupling is eQVzz, for the ground level's tabulated quadrupole moment Q of −543 mb (Stone, IAEA, INDC(NDS)-0833, 2021). A site's number counts its element's sites in the structure's order.", "The isomer shift is against InSb, from the density at the nucleus by a straight line that is fitted to the measured shifts of 16 sites. In our tests that line put InSb itself at +0.47 mm/s, and not at zero. How well it ranks similar crystals hasn't been tested.", "Spin–orbit coupling is left out, which can move the gradients at and beside Sn, Sb and Te. In our tests it moved some heavy elements' by next to nothing, and Bi's in Bi₂Se₃ by over half.", "Where the asymmetry is near 1, the signs and Vzz's axis say little."], "structure": {"cell": {"a": 20.905, "b": 4.237, "c": 7.389, "beta": 96.75}, "sites": [["Sn", "2a", 0, 0, 0], ["Sb", "2a", 0.1904, 0, 0.3994], ["Sb", "2a", 0.4974, 0, 0.5018], ["Sb", "2a", 0.6919, 0, 0.8983], ["Te", "2a", 0.0963, 0, 0.6983], ["Te", "2a", 0.2743, 0, 0.0924], ["Te", "2a", 0.418, 0, 0.806], ["Te", "2a", 0.5964, 0, 0.2003], ["Te", "2a", 0.7742, 0, 0.5943], ["Te", "2a", 0.9169, 0, 0.3064]], "relaxed_in": "r²SCAN+rVV10", "starting_structure": "a guess, made by putting other elements into another crystal's structure, and relaxing or resizing it with learned potentials"}, "values": {"sites": {"Sb1": {"isomer_shift_mm_per_s": -6.05, "quadrupole_coupling_mm_per_s": -1.05, "Vzz_1e21_V_per_m2": 2.38, "asymmetry": 0.24, "Vzz_axis": "at 62° to its shortest bond (to Te)"}, "Sb2": {"isomer_shift_mm_per_s": -5.7, "quadrupole_coupling_mm_per_s": -0.54, "Vzz_1e21_V_per_m2": 1.23, "asymmetry": 0.85, "Vzz_axis": "at 79° to its shortest bond (to Te)"}, "Sb3": {"isomer_shift_mm_per_s": -5.75, "quadrupole_coupling_mm_per_s": -0.65, "Vzz_1e21_V_per_m2": 1.49, "asymmetry": 0.06, "Vzz_axis": "at 51° to its shortest bond (to Te)"}}, "mean_isomer_shift_mm_per_s": -5.83}, "ground_state": {"method": "r²SCAN+rVV10", "program": "dft", "energy_above_hull_meV_per_atom": 3, "magnetic_order": "none"}, "notes_on_the_results": {"notes": ["By Löwdin's projections, Sb1's valence shell holds 1.92 s and 2.77 p electrons, of which the p orbital along the axis of Vzz holds 0.91 electrons, and the two across it 0.93 each on average; Sb2's valence shell holds 1.91 s and 2.77 p electrons, of which the p orbital along the axis of Vzz holds 0.92 electrons, and the two across it 0.93 each on average; Sb3's valence shell holds 1.91 s and 2.77 p electrons, of which the p orbital along the axis of Vzz holds 0.91 electrons, and the two across it 0.93 each on average. These counts move charge from anions to cations, so they compare only between sites with like neighbours, and to about 0.03 electron. In our tests an imbalance of under 0.2 electron followed the gradient poorly. In a few test crystals an s electron was worth about −19 mm/s of shift, and a p electron +1."]}, "run_times": {"this_property": ["r²SCAN+rVV10 single point with electric field gradients, 2 runs (10 atoms): 48 s (630 k-points) and 72 s (1,200 k-points) on 16 vCPUs (AMD EPYC).", "r²SCAN+rVV10 single point (10 atoms, 288 k-points): 37 s on 16 vCPUs (AMD EPYC).", "Together these used 42 vCPU-minutes."]}}